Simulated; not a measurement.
{"formula": "Y2Rh5InGa2", "space_group": "P4/mbm", "property": "Bader charges", "method": {"name": "r²SCAN, with Bader's analysis of the density", "program": "our DFT code", "known_error": "In our tests on over 100 crystals, our DFT code's and VASP's mean charges of an element differed by 0.01 e in the median, and by about 0.3 e at most, in perchlorates, where our DFT code's match a calculation with all the electrons."}, "notes": ["Sites are numbered by element in the order of the structure's list, and are given only where an element's atoms differ by 0.05 e or more.", "A Bader charge is not an oxidation state: in a salt it's usually smaller, and in an alloy it also counts how the atoms share the space.", "Our own script averages the atoms' charges, and gives any maximum of the density on a bond between two like atoms of a non-metal or metalloid to those atoms.", "Electrons between the atoms, as in an electride, count as an atom's unless the density has a maximum there."], "values": {"mean_charges_e": {"Y": 1.74, "Rh": -0.88, "In": 0.46, "Ga": 0.22}, "charges_of_unlike_sites_e": {"Rh1": -0.94, "Rh2": -0.86}, "mean_basin_volumes_Å3": {"Y": 14.4, "Rh": 20.0, "In": 17.3, "Ga": 12.2}}, "structure": {"cell": {"a": 9.798, "c": 3.553}, "sites": [["Y", "4g", 0.1744, 0.6744, 0], ["Rh", "2c", 0, 0.5, 0.5], ["Rh", "8j", 0.0689, 0.2089, 0.5], ["In", "2a", 0, 0, 0], ["Ga", "4g", 0.3765, 0.8765, 0]], "relaxed_in": "r²SCAN", "starting_structure": "a calculated one from the Alexandria database"}, "ground_state": {"method": "r²SCAN", "program": "our DFT code", "energy_above_hull_meV_per_atom": 0, "magnetic_order": "none"}, "run_times": {"this_property": ["Our DFT code, r²SCAN single point with Bader charges (20 atoms, 252 k-points): 21 s on 16 vCPUs (Intel Xeon)."]}}